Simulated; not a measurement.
{"material": "amorphous SiO₂/largely crystalline HfO₂ with an oxide layer of 50% Al and 50% Po", "family": "dipole layers between amorphous silica and largely crystalline hafnia", "design": {"dopant": "Al", "codopant": "Po", "share": 50}, "added_cations_1e14_per_cm2": {"Al": 3.63, "Po": 3.63}, "method": "Learned potentials made this structure. NEP89 quenched the two films, and PET-MAD relaxed them, and then, with every mass set to 25 u, melted the middle of the stack at 5000 K, held it at 3200 K for 4.5 ps, cooled it to 1400 K in 9 ps and then to 100 K, and relaxed it. r²SCAN at 500 eV (PAW, Γ point, dipole correction) then relaxed it for up to 12 steps, towards 0.12 eV/Å. Atoms tagged 0 stayed where the potentials put them, and those tagged 2 moved as one body. The undoped stacks' and crystalline oxides' values were calculated beforehand in the DFT code, with the same PAW files. A threshold shift is the vacuum step of a blank, which is the same stack with a layer of HfO₂, less this stack's.", "check_against_measurements": "This method missed its check: for six elements, differences between mean shifts were 0.32 V off, where 0.25 was allowed and predicting no change gives 0.44. That supports a large change's direction, and not its size. The other quantities are unchecked. Measured with Al alone, in other stacks: +40 mV for each 10¹⁴/cm² (Suarez-Segovia et al., IEEE Electron Device Letters), and +0.12 V for 0.56 nm of its oxide (Zheng et al., IEEE Transactions on Electron Devices, 2022). No measured shift was compared for Po.", "limits": "There is no silicon channel, gate metal or fixed charge, and the layer was put at the interface by hand. The potentials have no explicit long-range electrostatics. PET-MAD's energies favour large dipoles more than r²SCAN's do, so it probably exaggerates differences between layers. The slab's free faces can set its gap. The melt's height is fixed by an assumed volume for each oxide, which the added thickness mostly repeats.", "note": "This is one small glass. Its step scatters from glass to glass by 0.6 to 1.2 V, depending on the layer, so only the mean of many is a prediction. A state's shares are as the DFT code divides it among the atoms, and another division would give other shares.", "zero_of_the_shifts": "The blank only adds HfO₂ to HfO₂, which should shift nothing, yet its vacuum step lies 0.26 ± 0.05 V from that of the stack with no layer, for an unknown cause. So the zero of these shifts is unsure by about that much, and those from the blank were mostly more negative than the measured ones.", "threshold_shift_of_all_cells_V": {"mean": -0.625, "standard_error": 0.078, "cells": 123, "mean_from_the_stack_with_no_layer": -0.358}, "r2SCAN": {"vacuum_step_hafnia_less_silica_eV": -1.149, "slab_gap_eV": 3.006, "highest_filled_state_shares": {"O": 0.95, "Si": 0.0, "Hf": 0.04, "Al": 0.01, "Po": 0.0}, "lowest_empty_state_shares": {"O": 0.47, "Si": 0.01, "Hf": 0.05, "Al": 0.01, "Po": 0.46}, "threshold_shift_V": -0.526, "largest_force_left_eV_per_angstrom": 0.044, "dopants": {"Al": {"effective_coordination_number": 4.21, "oxygen_bond_angstrom": 1.772, "share_of_its_oxygens_on_Si": 0.19, "share_of_its_oxygens_on_Hf": 0.62}, "Po": {"effective_coordination_number": 4.21, "oxygen_bond_angstrom": 2.139, "share_of_its_oxygens_on_Si": 0.17, "share_of_its_oxygens_on_Hf": 0.78}}, "Si_O_Si_bridges": 43, "oxygens_on_one_Si": 10, "O_O_bonds": 0}, "structure_from_the_learned_potentials": {"cell_angstrom": [10.5, 10.5, 29.0], "elements": "O O O Si O O O Si Si Si O O O O Si O O O O O O O O O O Si Si O O O Si Si O Si O O Si O O O Si Si Si O Si O O Si O O O O O O O O Si O Si O O Si Si O Si O Si Si O Si O O O Hf O O Hf O O Hf O O O Hf O O Hf Hf Hf O O Hf Hf O O O Hf Hf O O O O O O O Hf O Hf Hf Hf O O O O O O O Hf O O Hf O O Hf O Hf O O O Hf Hf O Hf O O O O O O O O Hf Hf O O Al O O O Al O O Po Po Al O Al O O O O O O O Po Po", "tags": "1001110110101101100000101001101011100010000010100111001000101100001101112212211111121222211122112122221221111212122211112211211111112121122221211111111111111111111111", "positions_angstrom": [[7.757, 10.301, 11.981], [8.244, 7.063, 5.137], [1.873, 1.411, 6.956], [2.046, 2.195, 14.502], [3.421, 2.124, 15.376], [2.543, 6.04, 9.939], [1.326, 9.439, 7.225], [7.951, 6.339, 10.976], [9.922, 2.692, 9.653], [7.905, 9.722, 8.432], [9.468, 6.27, 11.539], [9.821, 8.393, 6.415], [7.37, 7.795, 11.307], [2.238, 2.573, 12.895], [4.308, 3.884, 6.345], [2.803, 10.295, 11.868], [5.562, 3.776, 10.23], [9.495, 9.501, 8.762], [7.973, 9.884, 5.222], [5.726, 4.216, 5.622], [7.394, 2.097, 5.489], [3.8, 10.243, 7.45], [2.671, 7.668, 11.872], [7.485, 3.846, 7.539], [7.686, 6.05, 9.386], [7.238, 3.66, 5.926], [0.405, 1.994, 6.706], [0.675, 2.937, 10.68], [7.094, 5.244, 11.778], [1.698, 5.361, 7.692], [4.33, 10.417, 12.356], [2.68, 9.256, 8.073], [3.125, 3.57, 10.508], [1.966, 9.067, 11.262], [8.835, 1.766, 10.452], [7.784, 0.582, 7.552], [1.443, 4.853, 6.162], [3.001, 4.612, 5.651], [5.352, 3.825, 12.978], [8.394, 4.509, 5.147], [8.338, 4.94, 8.396], [3.43, 1.327, 7.346], [1.965, 6.646, 8.631], [0.536, 7.417, 8.688], [6.808, 9.275, 11.184], [4.382, 4.26, 7.949], [9.305, 4.152, 9.412], [0.031, 8.687, 7.818], [7.431, 8.528, 7.394], [2.194, 9.359, 9.665], [4.536, 5.875, 11.637], [5.28, 9.237, 11.739], [0.649, 3.451, 6.069], [0.347, 5.81, 5.358], [6.869, 9.756, 9.64], [4.195, 2.248, 6.258], [9.213, 5.822, 5.673], [9.158, 5.789, 7.3], [5.612, 4.65, 11.642], [9.852, 1.128, 5.825], [1.445, 8.451, 14.442], [1.935, 3.45, 11.585], [8.248, 0.815, 5.998], [3.086, 7.684, 8.013], [8.273, 8.459, 5.978], [10.147, 2.132, 8.101], [2.974, 6.124, 11.459], [4.239, 3.38, 9.351], [3.798, 1.894, 8.818], [8.607, 1.198, 11.973], [10.022, 5.83, 14.969], [4.144, 10.196, 13.981], [9.366, 1.052, 21.587], [5.442, 9.888, 22.288], [4.053, 5.915, 15.57], [4.168, 2.746, 23.486], [5.641, 6.209, 21.975], [5.867, 9.694, 20.134], [8.189, 10.365, 19.21], [8.54, 4.41, 19.181], [9.13, 5.668, 17.427], [9.678, 7.976, 21.169], [6.639, 1.05, 17.048], [3.061, 7.771, 23.232], [0.489, 8.956, 11.948], [1.274, 4.422, 21.792], [5.535, 2.676, 21.945], [7.995, 1.009, 23.123], [0.604, 6.418, 21.775], [1.949, 5.039, 12.17], [10.099, 3.401, 18.181], [6.468, 1.083, 19.128], [2.821, 4.425, 23.095], [3.622, 9.726, 23.68], [9.039, 3.766, 21.27], [4.408, 0.981, 18.107], [0.203, 2.62, 22.052], [1.204, 4.52, 19.296], [6.241, 8.157, 22.777], [7.09, 5.996, 23.473], [4.028, 4.329, 21.45], [6.556, 4.394, 21.568], [10.122, 5.546, 19.968], [8.955, 9.53, 23.086], [1.367, 8.366, 22.322], [1.598, 9.267, 17.797], [0.688, 2.407, 20.072], [4.65, 0.681, 16.048], [10.242, 4.246, 16.236], [8.216, 7.63, 22.647], [5.028, 1.286, 12.009], [9.364, 2.679, 23.605], [1.335, 0.916, 17.86], [1.69, 2.755, 23.657], [1.792, 6.18, 23.536], [1.345, 0.763, 22.117], [7.829, 8.392, 17.386], [7.284, 8.505, 19.386], [9.365, 8.175, 14.198], [7.34, 7.086, 20.823], [10.453, 9.859, 21.524], [4.095, 7.799, 21.574], [0.1, 8.248, 17.096], [7.81, 1.519, 15.416], [6.379, 0.066, 23.863], [9.147, 7.284, 16.276], [5.921, 1.577, 14.702], [6.782, 4.678, 18.238], [5.556, 7.874, 18.376], [3.753, 7.497, 19.48], [0.017, 10.066, 13.948], [0.245, 10.036, 19.576], [8.127, 4.322, 22.97], [5.409, 9.199, 15.853], [6.658, 0.947, 21.559], [2.828, 7.424, 17.588], [1.417, 0.719, 14.584], [6.889, 2.761, 23.453], [9.52, 6.055, 22.983], [4.045, 0.949, 21.609], [4.246, 6.037, 23.494], [9.842, 1.295, 19.017], [2.921, 1.145, 23.256], [5.431, 2.71, 19.841], [6.771, 6.565, 15.928], [4.544, 4.289, 19.592], [10.021, 0.947, 12.64], [9.153, 0.144, 15.306], [1.023, 3.275, 15.123], [5.954, 2.238, 13.088], [2.141, 6.262, 20.034], [7.735, 2.123, 13.017], [3.476, 8.39, 14.875], [0.124, 6.919, 13.167], [6.216, 8.013, 16.776], [2.943, 3.391, 19.254], [2.983, 5.776, 16.956], [8.081, 2.361, 19.163], [2.958, 9.777, 16.312], [5.002, 5.977, 20.0], [4.273, 4.862, 17.813], [8.533, 3.237, 15.858], [1.461, 5.022, 17.333], [2.845, 9.33, 19.376], [5.817, 4.8, 16.378], [2.802, 1.281, 19.386]]}, "structure_after_r2SCAN": {"cell_angstrom": [10.5, 10.5, 29.0], "elements": "O O O Si O O O Si Si Si O O O O Si O O O O O O O O O O Si Si O O O Si Si O Si O O Si O O O Si Si Si O Si O O Si O O O O O O O O Si O Si O O Si Si O Si O Si Si O Si O O O Hf O O Hf O O Hf O O O Hf O O Hf Hf Hf O O Hf Hf O O O Hf Hf O O O O O O O Hf O Hf Hf Hf O O O O O O O Hf O O Hf O O Hf O Hf O O O Hf Hf O Hf O O O O O O O O Hf Hf O O Al O O O Al O O Po Po Al O Al O O O O O O O Po Po", "tags": "1001110110101101100000101001101011100010000010100111001000101100001101112212211111121222211122112122221221111212122211112211211111112121122221211111111111111111111111", "positions_angstrom": [[7.831, 10.325, 11.982], [8.244, 7.063, 5.137], [1.873, 1.411, 6.956], [2.182, 2.24, 14.45], [3.563, 2.22, 15.306], [2.511, 6.042, 9.949], [1.326, 9.439, 7.225], [7.999, 6.361, 10.959], [9.956, 2.713, 9.637], [7.905, 9.722, 8.432], [9.516, 6.294, 11.51], [9.821, 8.393, 6.415], [7.44, 7.822, 11.312], [2.344, 2.582, 12.833], [4.308, 3.884, 6.345], [2.9, 10.335, 11.819], [5.604, 3.78, 10.204], [9.495, 9.501, 8.762], [7.973, 9.884, 5.222], [5.726, 4.216, 5.622], [7.394, 2.097, 5.489], [3.8, 10.243, 7.45], [2.732, 7.7, 11.836], [7.485, 3.846, 7.539], [7.692, 6.062, 9.378], [7.238, 3.66, 5.926], [0.405, 1.994, 6.706], [0.707, 2.989, 10.67], [7.139, 5.27, 11.766], [1.698, 5.361, 7.692], [4.42, 10.488, 12.318], [2.68, 9.256, 8.073], [3.159, 3.618, 10.477], [2.043, 9.113, 11.242], [8.89, 1.758, 10.416], [7.784, 0.582, 7.552], [1.443, 4.853, 6.162], [3.001, 4.612, 5.651], [5.401, 3.858, 12.938], [8.394, 4.509, 5.147], [8.338, 4.94, 8.396], [3.43, 1.327, 7.346], [1.965, 6.646, 8.631], [0.536, 7.417, 8.688], [6.869, 9.297, 11.196], [4.382, 4.26, 7.949], [9.315, 4.164, 9.411], [0.031, 8.687, 7.818], [7.431, 8.528, 7.394], [2.218, 9.392, 9.651], [4.587, 5.905, 11.567], [5.353, 9.263, 11.774], [0.649, 3.451, 6.069], [0.347, 5.81, 5.358], [6.888, 9.774, 9.653], [4.195, 2.248, 6.258], [9.213, 5.822, 5.673], [9.158, 5.789, 7.3], [5.658, 4.677, 11.599], [9.852, 1.128, 5.825], [1.59, 8.488, 14.337], [1.983, 3.485, 11.562], [8.248, 0.815, 5.998], [3.086, 7.684, 8.013], [8.273, 8.459, 5.978], [10.147, 2.132, 8.101], [3.021, 6.148, 11.439], [4.272, 3.375, 9.338], [3.798, 1.894, 8.818], [8.693, 1.212, 11.936], [10.22, 5.937, 14.876], [4.223, 10.336, 13.933], [9.633, 1.203, 21.456], [5.71, 10.039, 22.157], [4.275, 6.134, 15.465], [4.436, 2.897, 23.355], [5.909, 6.36, 21.844], [6.091, 9.834, 20.01], [8.417, 10.515, 19.068], [8.765, 4.574, 19.09], [9.36, 5.816, 17.345], [9.946, 8.124, 21.047], [6.846, 1.217, 16.938], [3.329, 7.922, 23.101], [0.566, 9.022, 11.905], [1.541, 4.573, 21.662], [5.803, 2.827, 21.814], [8.263, 1.16, 22.993], [0.872, 6.569, 21.644], [2.015, 5.067, 12.185], [10.313, 3.544, 18.081], [6.693, 1.246, 18.998], [3.089, 4.576, 22.964], [3.89, 9.877, 23.55], [9.306, 3.907, 21.143], [4.622, 1.099, 18.034], [0.471, 2.771, 21.921], [1.445, 4.635, 19.175], [6.508, 8.308, 22.646], [7.358, 6.147, 23.342], [4.295, 4.48, 21.319], [6.824, 4.545, 21.438], [10.379, 5.689, 19.84], [9.223, 9.681, 22.955], [1.635, 8.518, 22.192], [1.765, 9.42, 17.753], [0.935, 2.54, 19.951], [4.815, 0.796, 15.978], [10.434, 4.364, 16.143], [8.484, 7.782, 22.516], [5.142, 1.332, 11.909], [9.632, 2.83, 23.474], [1.562, 1.058, 17.772], [1.958, 2.906, 23.527], [2.06, 6.331, 23.406], [1.613, 0.914, 21.986], [8.04, 8.546, 17.253], [7.499, 8.664, 19.248], [9.46, 8.259, 14.112], [7.598, 7.244, 20.674], [10.72, 10.01, 21.393], [4.363, 7.95, 21.443], [0.299, 8.421, 16.945], [7.98, 1.666, 15.291], [6.647, 0.217, 23.732], [9.34, 7.41, 16.179], [6.066, 1.668, 14.624], [7.026, 4.833, 18.086], [5.77, 8.027, 18.229], [3.996, 7.645, 19.362], [0.143, 10.126, 13.922], [0.464, 10.172, 19.444], [8.395, 4.473, 22.84], [5.584, 9.331, 15.729], [6.926, 1.098, 21.428], [3.019, 7.562, 17.481], [1.554, 0.765, 14.544], [7.157, 2.912, 23.323], [9.788, 6.206, 22.852], [4.313, 1.1, 21.479], [4.514, 6.188, 23.364], [10.055, 1.455, 18.907], [3.188, 1.296, 23.125], [5.674, 2.872, 19.71], [7.006, 6.71, 15.796], [4.75, 4.435, 19.486], [10.113, 0.976, 12.598], [9.298, 0.262, 15.256], [1.148, 3.326, 15.033], [6.049, 2.286, 13.005], [2.407, 6.385, 19.905], [7.839, 2.187, 12.944], [3.604, 8.525, 14.846], [0.206, 7.01, 13.074], [6.433, 8.165, 16.632], [3.175, 3.505, 19.159], [3.205, 5.919, 16.843], [8.307, 2.522, 19.054], [3.12, 9.909, 16.269], [5.248, 6.123, 19.862], [4.492, 4.993, 17.688], [8.7, 3.387, 15.755], [1.697, 5.124, 17.197], [3.049, 9.478, 19.318], [6.049, 4.97, 16.288], [3.028, 1.389, 19.304]]}, "run_times": ["melt and quench of 2 cells with the learned potential PET-MAD, 64 runs (166 atoms): 2,505 to 5,119 s each on 4 vCPUs (AMD EPYC, Intel Xeon).", "r²SCAN relaxation, 127 runs (166 atoms): 404 to 3,787 s each on 16 vCPUs (AMD EPYC, Intel Xeon).", "HSE06 single point, 4 runs (166 atoms): 652 to 1,815 s each on 16 vCPUs (AMD EPYC, Intel Xeon)."]}